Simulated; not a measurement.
{"formula": "Cs3Na2CeBr9", "space_group": "P-3m1", "property": "relaxed structure and formation energy", "method": {"name": "r²SCAN+rVV10", "program": "dft", "known_error": "On compounds with a large volume per atom in our tests, it missed measured formation enthalpies by 0.06 eV per atom and volumes by 1.7% on average. Its competing phases and elements may have used any of our builds. Put on one zero, their energies agreed within 0.13 meV per atom in nine of ten, but about one magnetic run in fifty ended in another state."}, "notes": ["A learned potential took the relaxation's first steps, and DFT finished it. No distortion of lower symmetry was looked for, except any that an order of spins or orbitals brings, so the crystal may be unstable against one.", "The hull is built from a list of measured and predicted phases of these elements, in the same method. Most of those were relaxed by a learned potential and then loosely by DFT, which in a few left the potential's cell as it was.", "A label such as Cs1 counts that element's sites, in the structure's order.", "The formation energy is relative to bcc Cs, bcc Na, fcc Ce and solid Br₂.", "Our list of phases has no other structure of this formula, so none was compared.", "r²SCAN leaves the 4f electron of trivalent Ce at the Fermi level, which can make an insulator a metal. A partly filled 4f shell has several states in r²SCAN, and a calculation can end in one that is up to 0.1 eV per atom above the lowest."], "caution": "Some of these results are doubtful; see the notes after them.", "structure": {"cell": {"a": 7.974, "c": 9.826}, "sites": [["Cs", "1a", 0, 0, 0], ["Cs", "2d", "1/3", "2/3", 0.2861], ["Na", "2d", "1/3", "2/3", 0.8487], ["Ce", "1b", 0, 0, 0.5], ["Br", "3e", 0.5, 0, 0], ["Br", "6i", 0.1649, 0.8351, 0.6607]], "relaxed_in": "r²SCAN+rVV10", "before_relaxation": {"source": "a calculated one from the Alexandria database", "space_group": "P-3m1", "cell": {"a": 8.222, "c": 10.181}, "sites": [["Cs", "1a", 0, 0, 0], ["Cs", "2d", "1/3", "2/3", 0.2723], ["Na", "2d", "1/3", "2/3", 0.851], ["Ce", "1b", 0, 0, 0.5], ["Br", "3e", 0.5, 0, 0], ["Br", "6i", 0.1605, 0.8395, 0.6581]]}}, "values": {"formation_energy_eV_per_atom": -1.908, "energy_above_hull_meV_per_atom": 41, "cohesive_energy_eV_per_atom": 3.39, "band_gap_eV": 0.32, "gap_is_direct": true, "least_direct_gap_eV": 0.32, "density_g_per_cm3": 4.0, "volume_Å3_per_atom": 36.07, "magnetic_order": "none", "dimensions_of_bonding": 3, "is_polar": false, "nearest_neighbours_Å": {"Na–Br": 2.74, "Ce–Br": 2.77, "Cs–Br": 3.63}, "neighbours": {"Cs1": "12 Br (6 at 3.99 and 6 at 4.04 Å) [CsBr₁₂ cuboctahedron]", "Cs2": "12 Br (3 at 3.63, 6 at 4.02 and 3 at 4.35 Å) and 1 Na at 4.30 Å [CsBr₁₂ cuboctahedron]", "Na": "6 Br (3 at 2.74 and 3 at 2.97 Å) [NaBr₆ octahedron, angles 85 to 93°]", "Ce": "6 Br at 2.77 Å [CeBr₆ octahedron]", "Br1": "2 Na at 2.74 Å (180° apart) and 4 Cs (2 at 3.63 and 2 at 3.99 Å)", "Br2": "1 Ce at 2.77 Å, 1 Na at 2.97 Å and 4 Cs (2 at 4.02, 1 at 4.04 and 1 at 4.35 Å)"}, "lowest_mixture_of_other_formulas": [{"formula": "Cs2CeBr6", "space_group": "Fm-3m", "share_of_atoms": 0.6, "formation_energy_eV_per_atom": -1.992, "structure_is_by_analogy": true}, {"formula": "NaBr", "space_group": "Fm-3m", "share_of_atoms": 0.267, "formation_energy_eV_per_atom": -1.8, "structure_is_from": "the Materials Project"}, {"formula": "CsBr", "space_group": "Pm-3m", "share_of_atoms": 0.133, "formation_energy_eV_per_atom": -2.06, "structure_is_from": "the Materials Project"}], "energy_above_that_mixture_meV_per_atom": 41}, "notes_on_the_results": {"notes": ["With a gap as narrow as this crystal's, r²SCAN+rVV10 can put the wrong valley lowest, as it does in Ge.", "Through its 6 Br, Na shares corners with 3 Na (Na–Br–Na 180°) and 3 Ce. Through its 6 Br, Ce shares corners with 6 Na. That count leaves out Cs.", "No moments survive from a start with parallel spins.", "The band gap is direct, at A.", "In r²SCAN+rVV10, a gap as narrow as this crystal's is often half the real one, or less.", "Its Ce comes out tetravalent, with no moment, which is doubtful in a compound without N, O, F or Cl: in our tests Ce was trivalent in all 30 such compounds that had a gap and a measured structure, though most of their formulas ask for that. So the real crystal, if it exists, may have moments on Ce, and then a narrower gap or none, whatever the method's usual error."]}, "run_times": {"relaxation_and_ground_state": ["The learned potential PET-MAD, first guess at the structure, which DFT may not use (15 atoms): 15 s on 4 vCPUs (Intel Xeon).", "r²SCAN+rVV10 single point, 3 runs (15 atoms): from 16 s (36 k-points, light settings) to 31 s (18 k-points, spin-polarised) on 4 vCPUs (Intel Xeon), summing to 72 s.", "r²SCAN+rVV10 single point (15 atoms, 144 k-points): 9 s on 16 vCPUs (Intel Xeon).", "r²SCAN+rVV10 relaxation, 2 runs (15 atoms): 11 s (100 k-points, 2 steps) and 16 s (36 k-points, 7 steps) on 16 vCPUs.", "r²SCAN+rVV10 single point with band energies, 2 runs (15 atoms, 4×4×4 k-mesh): 9 s (bands at 8 k-points) and 22 s (bands at 38 k-points) on 16 vCPUs (Intel Xeon).", "Together these used 24 vCPU-minutes."]}}